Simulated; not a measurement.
{"formula": "HgZnSe2", "space_group": "Pmn2_1", "property": "dielectric response", "method": {"name": "r²SCAN perturbation theory for the field, and r²SCAN+rVV10 finite displacements for the vibrations, at 0 K", "program": "dft", "known_error": "In our tests against measurements, in r²SCAN, electronic permittivities of main-group and closed-shell compounds were typically 4% too high (65 crystals), and static ones under 20 were 4% off (85, mostly measured at room temperature)."}, "notes": ["In our tests on crystals that have gaps under 1.5 eV and no Pb or Bi, the electronic permittivity was up to 40% off.", "The indices and the reflectance, at normal incidence, hold well below the gap and above the vibrations, and the polarisability is by Clausius and Mossotti's relation. A single permittivity is a mean over directions, and the single index and the reflectance follow from the mean electronic permittivity. The principal indices are listed lowest first, and the birefringence is their spread.", "Tensors have x along a and y in the plane of a and b, and a Born tensor is that of the atom at its site's listed position, with a row for each direction of the field. An element's sites are numbered in the structure's order.", "The listed frequencies are harmonic, at Γ and transverse, with each degenerate set given once. Stability away from Γ wasn't calculated.", "The static permittivity is for a cell that keeps its shape, so it leaves out any part from a piezoelectric strain.", "The values leave out spin–orbit coupling."], "caution": "Some of these results are doubtful; see the notes after them.", "values": {"static_permittivity": 14.9, "electronic_permittivity": 8.72, "ionic_permittivity": 6.18, "refractive_index": 2.95, "principal_refractive_indices": [2.862, 2.967, 3.028], "birefringence": 0.166, "reflectance_below_the_gap": 0.244, "electronic_polarisability_Å3_per_formula_unit": 17.5, "static_permittivity_tensor": [[16.7, 0, 0], [0, 13.5, 0], [0, 0, 14.5]], "electronic_permittivity_tensor": [[9.17, 0, 0], [0, 8.8, 0], [0, 0, 8.19]], "born_charges_e": [{"site": "Hg", "mean": 2.7, "tensor": [[2.71, 0, 0], [0, 2.67, 0.13], [0, -0.26, 2.73]]}, {"site": "Zn", "mean": 2.11, "tensor": [[2.01, 0, 0], [0, 2.17, 0.1], [0, -0.34, 2.16]]}, {"site": "Se1", "mean": -2.5, "tensor": [[-2.48, 0, 0], [0, -2.59, 0.05], [0, -0.09, -2.43]]}, {"site": "Se2", "mean": -2.31, "tensor": [[-2.23, 0, 0], [0, -2.25, -0.04], [0, -0.02, -2.46]]}], "infrared_active_frequencies_cm-1": [27, 29, 43, 50, 112, 122, 143, 150, 152, 164, 175, 181, 195, 197, 200, 216, 217], "permittivity_that_each_adds": [1.06, 0.1, 0.14, 0.54, 0.26, 0.05, 1.01, 0.93, 0.24, 0.11, 0.23, 0.46, 0.45, 0.07, 0.25, 0.16, 0.13], "other_optical_frequencies_cm-1": [10, 55, 156, 193], "highest_polar_longitudinal_frequency_cm-1": 229}, "structure": {"cell": {"a": 4.126, "b": 7.275, "c": 6.785}, "sites": [["Hg", "2a", 0, 0.0999, 0], ["Zn", "2a", 0, 0.4208, 0.4967], ["Se", "2a", 0, 0.1036, 0.6089], ["Se", "2a", 0, 0.4406, 0.134]], "relaxed_in": "r²SCAN+rVV10", "starting_structure": "a calculated one from the Alexandria database"}, "ground_state": {"method": "r²SCAN+rVV10", "program": "dft", "energy_above_hull_meV_per_atom": 33, "magnetic_order": "none"}, "notes_on_the_results": {"notes": ["The least direct gap is only 0.33 eV in r²SCAN+rVV10, whose gaps are usually too narrow, so the electronic permittivity and the figures that grow with it may be too large. In our tests r²SCAN's ε∞ was 7% above measurement in GaAs, but 29% in Cu₂O, whose band edge has d states.", "Of the 6.18 that the ions add to the mean permittivity, 1.06 comes from the vibration at 27 cm⁻¹ (kinetic energy 37% Se, 33% Hg and 31% Zn), 1.01 from that at 143 cm⁻¹ (78% Se and 20% Hg) and 0.93 from that at 150 cm⁻¹ (75% Se and 18% Hg). The polar vibrations' mean frequency, weighted by what each adds and taken over inverse squares, is 55 cm⁻¹.", "The lowest optical vibration's kinetic energy is 84% Hg and 16% Se, and the highest one's 57% Se and 43% Zn.", "The lowest frequency is too near zero to tell whether the crystal would distort, since for such a vibration a real one under 20 cm⁻¹ can't be told from an imaginary one.", "The remaining notes are on the crystal's structure and ground state.", "Another structure of this formula, one from Alexandria in space group I-42d, lies 17 meV per atom below the crystal.", "In r²SCAN+rVV10, a gap as narrow as this crystal's is often half the real one, or less."]}, "run_times": {"this_property": ["r²SCAN+rVV10 finite-difference Γ-point phonons with their ground state (8 atoms, 180 k-points): 72 s on 16 vCPUs (AMD EPYC).", "r²SCAN DFPT permittivity and Born charges with their ground state (8 atoms, 180 k-points, further k-points of its own for the field's response): 52 s on 16 vCPUs (AMD EPYC).", "Together these used 33 vCPU-minutes."]}}